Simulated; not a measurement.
{"formula": "AlRhO2", "space_group": "P6_3/mmc", "property": "magnetocrystalline anisotropy and orbital moments", "method": {"name": "r²SCAN with spin–orbit coupling, by second variation with a local stand-in for r²SCAN's exchange–correlation kernel in the spins' response", "program": "dft", "known_error": "On 20 ferromagnetic metals in our tests, given their measured structures and orders, it had the measured easy direction for 15 and the anisotropy constant within a factor of two for 10, but another order can reverse its sign."}, "notes": ["These values belong to the calculated collinear order, which may well not be the real one, and another order would have others.", "The finest k-mesh has 4,056 points, with 56 empty bands and a smearing of 0.1 eV.", "The remaining notes are on the crystal's structure and ground state.", "Without a U, r²SCAN can turn an insulating oxide or halide with moments into a metal.", "r²SCAN can give a metal moments that are too large, or that the real one lacks, and can choose the wrong order."], "caution": "The crystal's structure or ground state is in some doubt; see the notes after the results.", "structure": {"cell": {"a": 2.775, "c": 12.056}, "sites": [["Al", "2a", 0, 0, 0], ["Rh", "2c", "1/3", "2/3", 0.25], ["O", "4f", "1/3", "2/3", 0.081]], "relaxed_in": "r²SCAN", "starting_structure": "a calculated one from the Alexandria database"}, "values": {"anisotropy_constant_MJ_per_m3": null}, "ground_state": {"method": "r²SCAN", "program": "dft", "energy_above_hull_meV_per_atom": 95, "magnetic_order": "ferromagnetic", "kind_of_order_is_decided_in_this_method": false}, "notes_on_the_results": {"notes": ["None of the figures below is given as a value, since it is an oxide or a halide that comes out as a metal, which is often false and then spoils the anisotropy.", "Spin–orbit coupling is added to the collinear state by second variation. In r²SCAN the spin moments within atomic spheres are Rh 0.32 μB. The net spin moment gives μ₀M = 0.12 T.", "The spins come out lying in the plane at right angles to c. Along c they cost 0.170 meV per magnetic atom more, so K = −0.68 MJ/m³, to within about 0.16 from the k-points and their smearing.", "Orbital moments within atomic spheres, in second variation, with the spins along c and then along a, and positive where parallel to the atom's spin: Rh 0.068 and 0.055; O 0.003 and 0.001 μB.", "The remaining notes are on the crystal's structure and ground state.", "The magnetic order is undecided, since the lowest states are too close to rank with confidence."]}, "run_times": {"this_property": ["r²SCAN single point with force-theorem magnetic anisotropy (8 atoms, 507 k-points, spin-polarised): 43 s on 4 vCPUs (Intel Xeon).", "r²SCAN single point with force-theorem magnetic anisotropy (8 atoms, 507 k-points, 4,056-point k-mesh for the non-self-consistent bands, spin-polarised): 27 s on 16 vCPUs (Intel Xeon).", "pymatgen, Ewald sums of magnetic dipoles: 1 s on 4 vCPUs (AMD EPYC).", "Together these used 10 vCPU-minutes."]}}